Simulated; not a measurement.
{"formula": "Cu2CdSiS4", "space_group": "Pmn2_1", "property": "Seebeck coefficient against doping and temperature", "of": {"carriers": "holes"}, "method": {"name": "Boltzmann equation at a constant relaxation time, on HSE06's bands with spin–orbit coupling, as our own script fitted them to its levels and r²SCAN's", "program": "The DFT code and BoltzTraP2 26.3.1", "known_error": "In our only tests with gaps over 1 eV in r²SCAN, on three oxides and TiCoSb, whose gaps reach 2.2 eV, it fell short of all 14 measured coefficients, typically by a third."}, "notes": ["BoltzTraP2 interpolated the bands from 118 k-points that symmetry leaves distinct, and misses further points near the edges by about 3 meV.", "Each mass is that of one parabolic band with as many holes and the same conductivity or Seebeck coefficient.", "The values without an axis are for grains of all orientations side by side.", "While one sign of carrier conducts, the coefficient depends on how the relaxation time changes with energy, and not on its length. The second set of values has scattering in proportion to the density of states, which in doped crystals missed measurements by more, nearly always falling short, and sometimes had the wrong sign.", "Doping only moves the Fermi level in the static crystal's bands, which is crude at 10²¹ per cm³. Phonon drag and polarons are left out, and whether the crystal can be so doped or so heated isn't calculated.", "The remaining notes are on the crystal's structure and ground state.", "r²SCAN puts Cu's and Ag's filled d levels too high, so such a compound's gap is typically 0.6 to 1.1 eV too narrow, and can close."], "structure": {"cell": {"a": 7.61, "b": 6.439, "c": 6.241}, "sites": [["Cu", "4b", 0.2485, 0.1752, 0], ["Cd", "2a", 0, 0.3469, 0.4969], ["Si", "2a", 0, 0.6809, 0.9934], ["S", "2a", 0, 0.3589, 0.9041], ["S", "2a", 0, 0.7086, 0.3359], ["S", "4b", 0.2238, 0.8405, 0.8653]], "relaxed_in": "r²SCAN", "starting_structure": "a calculated one from the Materials Project"}, "values": {"net_doping_per_cm3": [1e+18, 1e+19, 1e+20, 1e+21], "seebeck_coefficient_microvolt_per_K": {"300 K": [518, 324, 161, 75], "600 K": [661, 464, 278, 135], "900 K": [740, 543, 349, 176]}, "seebeck_coefficient_with_scattering_by_density_of_states_microvolt_per_K": {"300 K": [435, 242, 78, 23], "600 K": [551, 354, 170, 52], "900 K": [628, 430, 238, 86]}, "seebeck_coefficient_by_axis_microvolt_per_K": {"a": {"300 K": [508, 314, 152, 74], "600 K": [652, 456, 271, 131], "900 K": [732, 534, 341, 169]}, "b": {"300 K": [531, 336, 164, 71], "600 K": [662, 464, 276, 138], "900 K": [746, 548, 354, 187]}, "c": {"300 K": [543, 349, 183, 79], "600 K": [683, 486, 296, 140], "900 K": [755, 557, 362, 183]}}, "conductivity_over_relaxation_time_1e18_per_ohm_m_s": {"300 K": [0.028, 0.27, 2.4, 19], "600 K": [0.022, 0.22, 2.1, 18], "900 K": [0.018, 0.18, 1.8, 16]}, "conductivity_over_relaxation_time_by_axis_1e18_per_ohm_m_s": {"a": {"300 K": [0.053, 0.52, 4.3, 31], "600 K": [0.038, 0.38, 3.6, 29], "900 K": [0.031, 0.31, 3.0, 26]}, "b": {"300 K": [0.014, 0.14, 1.3, 9.3], "600 K": [0.011, 0.11, 1.1, 9.1], "900 K": [0.0097, 0.097, 0.95, 8.5]}, "c": {"300 K": [0.016, 0.16, 1.6, 15], "600 K": [0.015, 0.15, 1.5, 15], "900 K": [0.014, 0.14, 1.4, 13]}}, "fermi_level_below_the_valence_band_top_eV": {"300 K": [-0.09, -0.03, 0.05, 0.19], "600 K": [-0.25, -0.13, 0.0, 0.17], "900 K": [-0.45, -0.27, -0.09, 0.13]}, "conductivity_mass_in_electron_masses": {"300 K": [1.0, 1.0, 1.2, 1.5], "600 K": [1.3, 1.3, 1.4, 1.6], "900 K": [1.5, 1.5, 1.6, 1.8]}, "seebeck_mass_in_electron_masses": {"300 K": [1.2, 1.2, 1.5, 2.6], "600 K": [1.8, 1.9, 2.0, 2.6], "900 K": [2.3, 2.3, 2.3, 2.6]}, "highest_power_factor_over_relaxation_time_1e10_W_per_m_K2_s": {"300 K": 10, "600 K": 32, "900 K": 49}, "doping_at_that_power_factor_per_cm3": {"300 K": 1e+21, "600 K": 1e+21, "900 K": 1e+21}, "seebeck_coefficient_at_that_power_factor_microvolt_per_K": {"300 K": 75, "600 K": 135, "900 K": 176}, "with_a_coefficient_of_at_least_100_microvolt_per_K": {"highest_power_factor_over_relaxation_time_1e10_W_per_m_K2_s": {"300 K": 8.7}, "doping_at_that_power_factor_per_cm3": {"300 K": 4e+20}, "seebeck_coefficient_at_that_power_factor_microvolt_per_K": {"300 K": 101}}, "gap_of_these_bands_eV": 2.33}, "ground_state": {"method": "r²SCAN", "program": "dft", "energy_above_hull_meV_per_atom": 0, "magnetic_order": "none"}, "notes_on_the_results": {"notes": ["The bands are r²SCAN's, corrected by a fit to HSE06's own levels at 50 k-points. Near the edges the fit misses a point that is left out of it by about 9 meV, on average.", "The bands have a gap of 2.33 eV, against a gap of 1.43 eV in r²SCAN with spin–orbit coupling.", "Within 0.3 eV of their top, the valence bands have maxima at Γ (one valley), at the zone-boundary point k = (0, 0.5, 0) (one valley, 0.08 eV lower), at Γ (one valley, 0.14 eV lower) and at Γ (one valley, 0.19 eV lower). Here k is in the reciprocal axes of the conventional cell. Near the valence band's top the fit misses one of HSE06's own levels by 28 meV, so a valley there may be only the fit's, and the holes' masses and coefficients may be well off. Valleys with a barrier of under 15 meV between them count as one.", "The highest power factor is sought among the dopings of 10¹⁷ to 10²¹ per cm³ that give the coefficient the carriers' own sign, and leave the Fermi level within 0.5 eV of the gap. At 300, 600 and 900 K it is still rising at one of those limits. At 300 K its coefficient is under 100 μV/K in size, so the carriers' own conduction of heat would leave a poor thermoelectric."]}, "run_times": {"this_property": ["r²SCAN+SOC single point with band energies, 5 runs (16 atoms, 36 k-points): from 24 s (bands at 4 k-points) to 2.0 min (bands at 72 k-points) on 16 vCPUs (AMD EPYC), summing to 5.2 min.", "Gaussian-process model of a hybrid's correction to the bands, 4 runs: 2 to 3 s each on 4 vCPUs (AMD EPYC), summing to 9 s.", "HSE06+SOC single point with band energies, 7 runs (16 atoms, 3×3×3 k-mesh, bands at 6 k-points, light settings): 3.3 to 8.8 min each on 32 vCPUs, summing to 34 min.", "BoltzTraP2, band interpolation and Boltzmann transport (16 atoms, 20 bands, 118 irreducible k-points): 5 s on 4 vCPUs (AMD EPYC).", "BoltzTraP2, band interpolation and search for valleys (16 atoms, 20 bands, 118 irreducible k-points): 3 s on 4 vCPUs (AMD EPYC).", "Together these used 19 vCPU-hours."]}}